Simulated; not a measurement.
{"step": "C6H6* → CHCHCHCHCHCH*", "abbreviations": {"C6H6": "benzene, C6H6"}, "face": "W(110)", "about": "Part of a network of reactions for the thermal atomic layer deposition of W on itself. The slab was cut from the crystal at rev-vdW-DF2's lattice (a = 3.172 Å), and is 6.7 Å thick, with its lowest 50% of atoms held. In rev-vdW-DF2's tests of this slab with Cl, CO and an adatom, a finer k-mesh than the energies' moved an energy of adsorption by up to 0.04 eV (2.1%), a wider cell (where the site was the same) by 0.010 eV (0.5%), and more held layers by 0.02 eV (0.8%), where the percentages are of those energies' mean size.", "method": "Plane-wave PAW DFT in our DFT code. rev-vdW-DF2 made the structures and vibrations, from starts that learned potentials proposed, and r²SCAN+rVV10, optB88-vdW and RPBE are single points on those structures. optB88-vdW is close kin to rev-vdW-DF2, so their agreement shows little, and RPBE has no dispersion, so it binds large fragments too weakly. A star marks what is adsorbed. Each fragment is alone in its cell on a clean face, where a film that grows is crowded and rough. Energies are electronic, with no zero-point energy unless they say so. The slab is W64, with its lowest 32 atoms held, in a cell of 1.14 nm² by 22.5 Å, with a dipole correction. Its k-mesh is 3×3 for structures and 3×3 for energies, which are extrapolated from a Gaussian smearing of 0.2 eV. Each energy had a search for lower electronic states. rev-vdW-DF2's also tested for a magnet, and the other methods have spin only where it found one. Wavenumbers are with the slab held still, so by the reduced mass the stretch of a bond to one of its atoms is too low, by up to about half where that atom is much the lighter. Reactants and products are each at their lowest found, and apart, from runs that aren't among those timed here. Free molecules and solids were relaxed in rev-vdW-DF2 too, in cells and meshes of their own, and each method has one cutoff for them and the slab. Atoms count as bonded within 1.22 times the sum of their covalent radii plus 0.1 Å, and hollows of different stacking aren't told apart.", "search": "The learned potential PET-MAD began 18 scans and 40 guesses with the bonds half made, and refined the lowest, which it also tried at 24 other places. Another learned potential climbed from 32 copies of the lowest tops. DFT tried 3 of the lowest paths, and a lower one may exist. Moves between sites and conformers are taken to be faster than the step. One calculator jumped between all these structures, which is the likely cause of any warning on its trajectory's energy.", "known_errors": ["Against 15 barriers of small molecules on Ru, Rh, Ir and NiAl, derived from measurements (three are those of functionals that match molecular beams, one of them RPBE), the mean absolute error was 0.41 eV (46% of the mean size) in rev-vdW-DF2, 0.50 (55%) in r²SCAN+rVV10, 0.35 (39%) in optB88-vdW and 0.16 (18%) in RPBE. On average rev-vdW-DF2 put the 7 from the gas 0.56 eV (77%) too low, the 5 splittings on the surface 0.29 eV (31%) too low and the 3 recombinations 0.28 eV (22%) too high. In rev-vdW-DF2, 29 differences between them of over 0.2 eV (0.87 on average) were 58% off, and 86% had the right sign. So rev-vdW-DF2 missed our pass mark (0.2 eV and 25%, with differences under 50% off and 85% right in sign). RPBE met it. Trends between faces are barely tested. No measured case had a halogen, a precursor or a large ligand, or was on Mo or a silicide.", "A random 162 steps were searched again on PET-MAD alone, about three times as hard and from another seed. In rev-vdW-DF2 its top was over 0.1 eV lower (about 14% of a typical barrier) in 24, and that much higher in 11. Only 10 of the lower ones were converged saddles that lead to the products, and those were at most 0.5 eV lower.", "As a test of the program alone, VASP made r²SCAN+rVV10 single points on the same structures for 1099 steps of smaller fragments without spin. Its barriers differed from our DFT code's by a mean 0.004 eV (0.6% of their mean size), and by at most 0.03."], "outcome": "The top is a saddle that was converged on DFT's forces, with a negative curvature along its mode. DFT relaxations from its two sides gave the structures before and after it. Those could stop at 0.05 eV/Å, so either may be a shelf and no true minimum.", "top_above_the_reactants_eV": {"rev-vdW-DF2": 0.97, "r²SCAN+rVV10": 0.99, "optB88-vdW": 1.0, "RPBE": 1.0, "range": "0.03 eV, 3% of their mean size (0.03 eV without RPBE)"}, "top_above_the_free_molecule_eV": {"rev-vdW-DF2": -1.57, "r²SCAN+rVV10": -1.96, "optB88-vdW": -1.29, "RPBE": 0.03, "range": "1.99 eV, 164% of their mean size (0.67 eV without RPBE)", "signs": "too near zero to tell"}, "reaction_energy_eV": {"rev-vdW-DF2": -0.45, "r²SCAN+rVV10": -0.64, "optB88-vdW": -0.32, "RPBE": -0.34, "range": "0.32 eV, 73% of their mean size (0.32 eV without RPBE)", "signs": "agree"}, "rates": {"about": "By transition-state theory, at kT/h over the highest in free energy of the top and the two sides, with no tunnelling, diffusion or count of equivalent paths. Where two fragments meet, a constant is per site, and is to be multiplied by both coverages. The adsorbate's atoms vibrate harmonically on a rigid slab, with imaginary modes and those under 50 cm⁻¹ raised to that, which understates the entropy of what is loosely bound.", "°C": [200, 300, 400], "forward": {"rev-vdW-DF2_zero_point_change_to_the_top_eV": -0.08, "rev-vdW-DF2_prefactor_over_the_top_at_300_°C_per_s": "4.0e+12", "log10_rate_constant_per_s": {"rev-vdW-DF2": [3.1, 4.8, 6.0], "r²SCAN+rVV10": [2.8, 4.6, 5.8], "optB88-vdW": [2.7, 4.5, 5.7], "RPBE": [2.7, 4.4, 5.7], "range": [0.4, 0.4, 0.3], "range_without_RPBE": [0.4, 0.3, 0.3]}}, "backward": {"rev-vdW-DF2_zero_point_change_to_the_top_eV": 0.06, "rev-vdW-DF2_prefactor_over_the_top_at_300_°C_per_s": "9.9e+12", "log10_rate_constant_per_s": {"rev-vdW-DF2": [-2.8, 0.0, 1.9], "r²SCAN+rVV10": [-5.0, -1.8, 0.4], "optB88-vdW": [-1.7, 0.9, 2.7], "RPBE": [-2.0, 0.6, 2.5], "range": [3.3, 2.7, 2.3], "range_without_RPBE": [3.3, 2.7, 2.3]}}, "from_the_gas": {"about": "Of an ideal gas that is trapped at every collision, and then either leaves or takes this step, on 15 sites a nm².", "collisions_per_site_and_s_at_10_Pa": [9100.0, 8300.0, 7700.0], "log10_chance_per_collision": {"rev-vdW-DF2": [0.0, 0.0, 0.0], "r²SCAN+rVV10": [0.0, 0.0, 0.0], "optB88-vdW": [0.0, 0.0, 0.0], "RPBE": [-3.5, -3.6, -3.6], "range": [3.5, 3.6, 3.6], "range_without_RPBE": [0.0, 0.0, 0.0]}}}, "in_rev-vdW-DF2": {"apart": {"C6H6*": "C to 2 W (×2); C to 1 W (×3); C to 3 W", "CHCHCHCHCHCH*": "C to 3 W (×2); C to 2 W (×3); C to 1 W; H to 1 W"}, "along_the_path": {"before": {"eV_against_the_top_on_the_structures_mesh": -0.61, "parting_C5–C7_Å": 1.41, "bonded": "C to 1 W (×6)"}, "top": {"eV_against_the_top_on_the_structures_mesh": 0.0, "parting_C5–C7_Å": 1.96, "bonded": "C to 2 W (×4); C to 1 W (×2)"}, "after": {"eV_against_the_top_on_the_structures_mesh": -1.12, "parting_C5–C7_Å": 3.04, "bonded": "C to 2 W (×2); C to 1 W (×2); C to 3 W (×2); H to 1 W (×2)"}}, "at_the_top": {"bonds_to_the_slab_Å": {"C1–W(s)": [2.31, 2.56], "C3–W(s)": [2.25], "C5–W(s)": [2.16, 2.51], "C7–W(s)": [2.16, 2.51], "C9–W(s)": [2.26], "C11–W(s)": [2.31, 2.56]}, "own_bonds_Å": {"C1–C3": 1.46, "C3–C5": 1.44, "C7–C9": 1.44, "C1–C11": 1.52, "C9–C11": 1.46}, "bader_charge_e": -1.47, "bader_charges_e": {"C1": -0.26, "C3": -0.19, "C5": -0.4, "C7": -0.4, "C9": -0.19, "C11": -0.26}, "work_function_eV": {"clean": 5.02, "with_it": 4.22}, "d_band_centre_of_the_bonded_atoms_when_clean_eV": 0.0, "largest_move_of_a_slab_atom_Å": 0.21, "wavenumbers_cm-1": "387i 126 139 181 290 356 402 407 462 466 525 569 728 738 741 761 845 874 894 946 969 1012 1085 1111 1145 1169 1250 1303 1320 1324 2871 2872 3004 3015 3040 3042", "structure_Å": "C1 0.00 0.00 2.06; H2 0.84 0.47 2.58; C3 -0.10 -1.43 2.33; H4 0.45 -1.84 3.18; C5 -1.24 -2.14 1.81; H6 -1.49 -3.07 2.37; C7 -2.85 -1.01 1.81; H8 -3.64 -1.55 2.37; C9 -2.56 0.30 2.33; H10 -3.13 0.69 3.18; C11 -1.24 0.88 2.06; H12 -1.08 1.83 2.58; W(s) -0.27 0.93 -0.04; W(s) 0.62 -1.65 0.21; W(s) -2.15 -1.72 -0.11; W(s) -3.01 0.91 0.21"}}, "notes": ["No barrier was sought between the gas and its adsorbed state."], "run_times": ["a search for a fragment's poses with the learned potential PET-MAD (76 atoms): 425 s on 16 vCPUs (AMD EPYC).", "a search for a step's saddles with the learned potential PET-MAD (76 atoms): 935 s on 16 vCPUs (Intel Xeon).", "rev-vdW-DF2 search for a saddle and its ends in our DFT code, with the learned potential PET-MAD choosing the steps (76 atoms): 4,155 s on 16 vCPUs (Intel Xeon).", "rev-vdW-DF2 relaxation of a slab in our DFT code (64 atoms): 78 s on 16 vCPUs (Intel Xeon).", "rev-vdW-DF2 single point on a slab in our DFT code, with a search for lower electronic states, 3 runs (64 to 76 atoms): 35 to 596 s each on 16 vCPUs (AMD EPYC, Intel Xeon).", "r²SCAN+rVV10 single point on a slab in our DFT code, with a search for lower electronic states, 2 runs (64 to 76 atoms): 149 to 196 s each on 16 vCPUs (AMD EPYC, Intel Xeon).", "optB88-vdW single point on a slab in our DFT code, with a search for lower electronic states, 2 runs (64 to 76 atoms): 75 to 179 s each on 16 vCPUs (AMD EPYC, Intel Xeon).", "RPBE single point on a slab in our DFT code, with a search for lower electronic states, 2 runs (64 to 76 atoms): 36 to 57 s each on 16 vCPUs (AMD EPYC).", "searches for saddles and their ends with a learned potential, and not DFT (76 atoms): 18 s on one shared H100.", "rev-vdW-DF2 force constants of an adsorbate by finite differences in our DFT code, 2 runs (76 atoms): 976 to 1,238 s each on 16 vCPUs (AMD EPYC)."]}